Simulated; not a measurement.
{"formula": "LaAu9Sn2", "space_group": "R-3m", "property": "orbital make-up of the electronic states", "method": {"name": "r²SCAN, with Löwdin's projections of the states", "program": "our DFT code", "known_error": "In our tests on 61 crystals, our DFT code and VASP agreed within 0.05 eV on a centre and 1 point on a share nine times in ten, but another choice of orbitals often changes a share by 10 to 60% of itself, and typically moves a centre by 0.1 eV, or by 0.3 for an early metal's d and 0.7 for a metal's p."}, "notes": ["Our DFT code projects the states on free atoms' orbitals, made orthogonal by Löwdin's method, and our own script averages over energy, so counts and shares are approximate.", "A shell's centre is the mean energy of the middle 80% of its filled states, over all its element's atoms, and its marks are the means around their 10% and 90% points. Its count includes its share of the bonds, so a formally empty shell has one too.", "Energies are from the Fermi level, and states are counted down to −12 eV, or −17 for La 5d, Sn 5s and Sn 5p. A shell may have gaps between its marks, so its centre is a mean and needn't be a level. Weight in a distant band can pull a mark far out, and the centre too.", "Densities of states are of both spins, and are converged to about 5%, except beside narrow peaks and in dips. Those at the Fermi level are averaged over about 0.1 eV, so beside a steep edge they take in its tail.", "The rest of the states lies in shells that aren't named, such as most elements' outer s, or in no orbital, as between the atoms. Most metals' empty p shells aren't projected on, so their neighbours' counts and shares take in part of that weight.", "The d shell of La is wide enough to take in part of the neighbours' states, so its weight in the filled states and at the Fermi level can be too high.", "The f shell of La is empty in the free atom, so its count is mixed in from other states, and its weight in the filled states and at the Fermi level depends much on the projection.", "These states are calculated without spin–orbit coupling, which would split Au 5d and Sn 5p."], "structure": {"cell": {"a": 5.625, "c": 27.451}, "sites": [["La", "3a", 0, 0, 0], ["Au", "3b", 0, 0, 0.5], ["Au", "6c", 0, 0, 0.3334], ["Au", "18h", 0.1651, 0.8349, 0.2494], ["Sn", "6c", 0, 0, 0.1492]], "relaxed_in": "r²SCAN", "starting_structure": "a calculated one from the Alexandria database"}, "values": {"filled_shells": {"La 5d": {"electrons_per_atom": 2.0, "centre_eV": -3.37, "lower_mark_eV": -6.7, "upper_mark_eV": -0.2}, "La 4f": {"electrons_per_atom": 0.2, "centre_eV": -2.61, "lower_mark_eV": -5.8, "upper_mark_eV": -0.2}, "Au 5d": {"electrons_per_atom": 9.7, "centre_eV": -4.57, "lower_mark_eV": -6.4, "upper_mark_eV": -2.7}, "Sn 5s": {"electrons_per_atom": 1.8, "centre_eV": -6.53, "lower_mark_eV": -9.5, "upper_mark_eV": -2.0}, "Sn 5p": {"electrons_per_atom": 2.6, "centre_eV": -3.19, "lower_mark_eV": -7.3, "upper_mark_eV": -0.4}}, "states_at_the_fermi_level_per_eV_per_atom": 0.42, "mean_states_per_eV_per_atom_in_ranges_from_the_fermi_level": {"−1.5 to 0 eV": 0.42, "−0.3 to 0 eV": 0.46, "0 to 0.3 eV": 0.45, "0 to 1.5 eV": 0.81}, "shares_at_the_fermi_level_percent": {"Sn 5p": 23, "Au 5d": 20, "La 5d": 19, "Sn 5s": 4, "La 4f": 2, "the rest": 31}, "states_at_the_fermi_level_per_eV_per_atom_of_its_element": {"La 5d": 0.98, "La 4f": 0.11, "Au 5d": 0.11, "Sn 5s": 0.095, "Sn 5p": 0.6}}, "ground_state": {"method": "r²SCAN", "program": "our DFT code", "energy_above_hull_meV_per_atom": 105, "magnetic_order": "none"}, "notes_on_the_results": {"notes": ["Within 1.5 eV of the Fermi level the density of states, per eV and atom and averaged over about 0.1 eV, is highest (4.24) at the upper end of that range. Within 1.5 eV of the Fermi level it is lowest (0.33) at −0.50 eV."]}, "run_times": {"this_property": ["Our DFT code, r²SCAN single point with density of states (12 atoms, 8×8×8 k-mesh, 14×14×14 k-mesh for the density of states): 56 s on 16 vCPUs (Intel Xeon)."]}}